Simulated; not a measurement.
{"formula": "BS", "space_group": "P-3m1", "property": "Bader charges", "method": {"name": "r²SCAN+rVV10, with Bader's analysis of the density", "program": "our DFT code", "known_error": "In our tests on over 100 crystals, our DFT code's and VASP's mean charges of an element differed by 0.01 e in the median, and by about 0.3 e at most, in perchlorates, where our DFT code's match a calculation with all the electrons."}, "notes": ["A Bader charge is not an oxidation state: in a salt it's usually smaller, and in an alloy it also counts how the atoms share the space.", "Our own script averages the atoms' charges, and gives any maximum of the density on a bond between two like atoms of a non-metal or metalloid to those atoms.", "The remaining notes are on the crystal's structure and ground state.", "The gap in r²SCAN+rVV10 is typically 20 to 30% too narrow, by our tests."], "values": {"mean_charges_e": {"B": 1.12, "S": -1.12}, "mean_basin_volumes_Å3": {"B": 5.1, "S": 22.7}}, "structure": {"cell": {"a": 3.051, "c": 6.908}, "sites": [["B", "2c", 0, 0, 0.1229], ["S", "2d", "1/3", "2/3", 0.2437]], "relaxed_in": "r²SCAN+rVV10", "starting_structure": "a calculated one from the Alexandria database"}, "ground_state": {"method": "r²SCAN+rVV10", "program": "our DFT code", "energy_above_hull_meV_per_atom": 0, "magnetic_order": "none"}, "run_times": {"this_property": ["Our DFT code, r²SCAN+rVV10 single point with Bader charges (4 atoms, 864 k-points): 6 s on 4 vCPUs (AMD EPYC)."]}}